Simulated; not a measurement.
{"material": "amorphous Sc₀.₉Sn₀.₁O₁.₅₅ on monolayer WS₂", "family": "amorphous insulators on monolayer channels", "design": {"channel": "WS2", "host": "Sc", "guest": "Sn", "share": 0.1, "nitrogen": 0}, "what": "one periodic stack of amorphous Sc₀.₉Sn₀.₁O₁.₅₅ and monolayer WS₂, with two interfaces", "formula": "Sc42Sn5W12H8O77S24", "method": "A stack is periodic, with one perfect trigonal prismatic sheet of 12 formula units between the two faces of a film of the insulator. The film was melted and quenched alone by the learned potential PET-MAD, with every mass set to 25 u, and four hydrogens on each face, which extra anions balance (two H₂O in an oxide). Restraints kept it within 21 Å, the anions apart, and each hydrogen on an anion near its face. That potential, with D3's dispersion, laid the sheet on the film and set the stack's height. Then r²SCAN+rVV10 relaxed its atoms for up to about eight steps at Γ, and r²SCAN at one other k-point lined up the sheet and the film's middle by the potentials at their atoms. The insulator's edges are medians over 6 cells of the glass alone, which PET-MAD quenched and r²SCAN relaxed. They are from PBE0 with 1/ε∞ of exact exchange, in one snapshot of PET-MAD's zero-point and 300 K vibrations. The sheet is cut from the 2H crystal, as r²SCAN+rVV10 relaxes that. Its edges are the free sheet's in HSE06, each moved as spin–orbit coupling moves r²SCAN's. The code is our DFT code, but for the crystal, the spin–orbit shifts and the glass's ε∞, which are VASP's.", "check_against_measurements": {"summary": "This method failed its check, against 20 barriers for holes by photoemission on MoS₂ and WS₂ of one or more layers. A change of insulator was 1.31 eV off (root mean square), where 0.5 was allowed and predicting no change gives 1.28. The values were 1.0 eV off, and the worst, one each of TiO₂ and ZnO, 2.5 eV. Three changes of channel on silica were 0.95 eV off, against 0.57. Six conduction edges by internal photoemission were from 0.4 eV too low to 1.4 eV too high. These figures are from before hydrogen was tethered to the anions in the melt. The channel's gap, which the barrier for electrons subtracts, is unchecked, as are the density, the permittivity and the bonds.", "properties": {}}, "caveats": ["The barriers rest on the dipoles of the film's faces, which the potential and the assumed amount of hydrogen set, and the standard errors leave that out. The potential feels no long-range field, and nothing keeps a film unpolarised. So a stack's barriers are for the film's middle, between faces whose own can differ by 2 eV. An insulator that is grown on a sheet may meet it quite differently, and its screening of the sheet's gap isn't included.", "A stack has a gap if r²SCAN gives it over 0.3 eV at its one k-point. The others are averaged in, and the mean is unsound if they are the majority.", "By our own rule, a cell is partly crystallised if its cations' strongest Bragg peak is over half a perfect crystal's. Glassy ones have 0.15 to 0.4 of it, and some lie between.", "The hybrid's gaps of these glasses can miss those of real films by about 2 eV either way. Silica's is 9.9 eV against a measured 8.9 (Afanas'ev and Stesmans, 2000).", "The quick quench leaves defects in some films, such as molecules of water, or silicon with under four anions."], "this_stack": {"electron_barrier_ev": 2.345, "hole_barrier_ev": 0.981, "r2scan_gap_at_one_k_point_ev": 0.928}, "mean_of_all_stacks": {"electron_barrier_ev": 2.176, "hole_barrier_ev": 1.15, "percent_with_a_gap": 75.0}, "partly_crystallised": false, "strongest_bragg_peak_of_the_cations": 0.361, "closest_pair_across_without_hydrogen": {"atoms": "S–Sn", "angstrom": 2.77}, "hydrogens_on_no_anion": 0, "oxygens_with_two_or_more_hydrogens": 0, "quench_ps": 14.1, "structure_from_learned_potential": {"lattice_angstrom": [[10.97, 0.0, 0.0], [-5.485, 9.5, 0.0], [0.0, 0.0, 23.94]], "sites_fractional": [["W", 0.1528, 0.6657, 0.062], ["S", 0.8195, 0.3307, 0.998], ["S", 0.8186, 0.3313, 0.1276], ["W", 0.3202, 0.999, 0.0613], ["S", 0.9867, 0.6662, 0.997], ["S", 0.9864, 0.6662, 0.1274], ["W", 0.1531, 0.1652, 0.0619], ["S", 0.8201, 0.8319, 0.9964], ["S", 0.819, 0.8313, 0.1265], ["W", 0.3196, 0.4985, 0.0614], ["S", 0.9873, 0.1661, 0.9966], ["S", 0.9863, 0.1645, 0.1274], ["W", 0.4865, 0.8315, 0.0605], ["S", 0.1512, 0.4985, 0.9975], ["S", 0.1544, 0.4997, 0.1273], ["W", 0.4875, 0.3323, 0.0616], ["S", 0.1542, 0.9996, 0.9961], ["S", 0.1544, 0.9993, 0.1269], ["W", 0.6536, 0.6645, 0.0612], ["S", 0.3201, 0.3317, 0.9969], ["S", 0.3207, 0.3334, 0.1264], ["W", 0.8201, 0.9987, 0.0614], ["S", 0.4868, 0.6635, 0.9955], ["S", 0.4866, 0.6658, 0.1255], ["W", 0.652, 0.1639, 0.062], ["S", 0.3192, 0.8318, 0.9959], ["S", 0.3214, 0.8328, 0.1263], ["W", 0.8202, 0.499, 0.062], ["S", 0.4871, 0.1662, 0.9966], ["S", 0.4861, 0.1654, 0.1271], ["W", 0.9871, 0.8329, 0.0619], ["S", 0.6541, 0.4979, 0.9962], ["S", 0.653, 0.4991, 0.1268], ["W", 0.9863, 0.3313, 0.0626], ["S", 0.6534, 0.9992, 0.9958], ["S", 0.652, 0.9965, 0.1264], ["Sc", 0.2647, 0.7263, 0.6308], ["O", 0.5103, 0.7301, 0.8356], ["O", 0.3355, 0.1459, 0.7997], ["O", 0.3753, 0.4689, 0.7883], ["O", 0.2745, 0.4742, 0.8877], ["Sc", 0.2936, 0.2496, 0.3295], ["O", 0.6991, 0.6613, 0.8517], ["O", 0.1029, 0.0127, 0.4543], ["O", 0.5916, 0.3758, 0.7882], ["O", 0.1647, 0.1119, 0.5618], ["Sc", 0.5816, 0.4448, 0.6159], ["Sc", 0.1507, 0.9085, 0.3978], ["O", 0.67, 0.1622, 0.6489], ["Sc", 0.008, 0.1321, 0.7203], ["Sn", 0.5074, 0.2253, 0.8539], ["Sc", 0.1454, 0.914, 0.5579], ["O", 0.0826, 0.6693, 0.6736], ["O", 0.9142, 0.4017, 0.5736], ["Sc", 0.9192, 0.0092, 0.4622], ["Sc", 0.3036, 0.666, 0.3485], ["Sc", 0.4115, 0.6624, 0.7535], ["O", 0.3638, 0.3876, 0.614], ["Sc", 0.6345, 0.9904, 0.6954], ["O", 0.1269, 0.5848, 0.4721], ["O", 0.2151, 0.297, 0.4019], ["Sc", 0.6186, 0.8359, 0.3964], ["O", 0.4256, 0.9101, 0.6702], ["O", 0.5828, 0.5096, 0.6986], ["Sc", 0.7062, 0.3008, 0.5563], ["O", 0.9831, 0.7257, 0.405], ["O", 0.4067, 0.2143, 0.4639], ["Sc", 0.7725, 0.6543, 0.3943], ["O", 0.0094, 0.2544, 0.6462], ["O", 0.7135, 0.2859, 0.8636], ["O", 0.2817, 0.0655, 0.3416], ["O", 0.4264, 0.7563, 0.5505], ["O", 0.7742, 0.8069, 0.4457], ["O", 0.3408, 0.9619, 0.5353], ["Sc", 0.0365, 0.2926, 0.3659], ["Sc", 0.767, 0.1897, 0.8013], ["O", 0.7165, 0.0026, 0.8396], ["O", 0.2246, 0.2648, 0.7035], ["Sc", 0.1094, 0.6568, 0.7618], ["O", 0.0312, 0.0203, 0.6573], ["O", 0.7795, 0.4713, 0.3835], ["Sc", 0.1553, 0.401, 0.8151], ["Sc", 0.2191, 0.4261, 0.6637], ["Sc", 0.5273, 0.5416, 0.2924], ["O", 0.6008, 0.6389, 0.5811], ["O", 0.5071, 0.2548, 0.5829], ["Sc", 0.4844, 0.08, 0.478], ["Sc", 0.5891, 0.3489, 0.4202], ["Sc", 0.6605, 0.7308, 0.6619], ["O", 0.8434, 0.3722, 0.7506], ["O", 0.9125, 0.6593, 0.7626], ["O", 0.6963, 0.9175, 0.6301], ["O", 0.6178, 0.6479, 0.224], ["O", 0.5159, 0.877, 0.3354], ["Sc", 0.2362, 0.2214, 0.4854], ["O", 0.8392, 0.2524, 0.3346], ["Sc", 0.4601, 0.0667, 0.6141], ["Sc", 0.7486, 0.8507, 0.813], ["O", 0.8275, 0.1333, 0.729], ["Sc", 0.8559, 0.305, 0.6718], ["O", 0.5599, 0.0612, 0.7708], ["Sc", 0.1081, 0.0204, 0.8126], ["Sc", 0.9687, 0.0887, 0.5901], ["O", 0.0946, 0.1956, 0.7994], ["O", 0.1462, 0.7201, 0.5653], ["Sn", 0.4131, 0.981, 0.348], ["O", 0.9451, 0.3413, 0.4415], ["Sc", 0.9293, 0.6088, 0.6003], ["O", 0.0289, 0.213, 0.5161], ["O", 0.486, 0.3954, 0.3605], ["O", 0.9538, 0.2902, 0.8617], ["Sc", 0.7484, 0.6857, 0.5206], ["Sn", 0.0576, 0.4085, 0.5185], ["O", 0.4436, 0.0296, 0.8804], ["Sc", 0.4094, 0.4952, 0.4161], ["Sc", 0.0023, 0.8358, 0.7009], ["O", 0.3232, 0.9068, 0.4308], ["O", 0.41, 0.3351, 0.2567], ["O", 0.1561, 0.8912, 0.7612], ["O", 0.9339, 0.9355, 0.7589], ["O", 0.4194, 0.6857, 0.4215], ["Sc", 0.2886, 0.7636, 0.4979], ["Sc", 0.9811, 0.533, 0.4061], ["O", 0.8335, 0.7131, 0.6554], ["O", 0.6012, 0.0801, 0.5518], ["O", 0.3598, 0.5301, 0.3254], ["O", 0.0797, 0.5476, 0.8329], ["O", 0.6265, 0.8072, 0.7355], ["O", 0.7386, 0.5064, 0.5534], ["O", 0.3186, 0.4387, 0.4948], ["Sn", 0.9108, 0.4575, 0.8861], ["Sc", 0.391, 0.5519, 0.5636], ["Sc", 0.2601, 0.1658, 0.6385], ["Sc", 0.3605, 0.9987, 0.7382], ["O", 0.102, 0.2168, 0.2995], ["Sc", 0.7541, 0.1757, 0.4145], ["Sc", 0.4114, 0.3238, 0.7454], ["O", 0.9491, 0.9237, 0.8676], ["O", 0.4179, 0.1778, 0.6897], ["O", 0.4698, 0.3582, 0.8939], ["O", 0.5613, 0.151, 0.385], ["Sc", 0.4987, 0.9122, 0.8355], ["O", 0.6133, 0.5388, 0.4531], ["O", 0.6814, 0.2691, 0.4749], ["O", 0.6578, 0.7009, 0.3456], ["O", 0.2294, 0.9607, 0.6349], ["O", 0.6246, 0.9781, 0.4564], ["O", 0.942, 0.7691, 0.5491], ["O", 0.1032, 0.5048, 0.3543], ["O", 0.8243, 0.9462, 0.5375], ["O", 0.2372, 0.8053, 0.3284], ["Sn", 0.7485, 0.4895, 0.7336], ["O", 0.3328, 0.7904, 0.7752], ["O", 0.1929, 0.5036, 0.5868], ["Sc", 0.6303, 0.9197, 0.5472], ["O", 0.8759, 0.0858, 0.3968], ["O", 0.7707, 0.441, 0.6533], ["Sc", 0.48, 0.5313, 0.8612], ["O", 0.1773, 0.5025, 0.7383], ["O", 0.39, 0.6339, 0.6648], ["H", 0.6734, 0.7483, 0.2279], ["H", 0.0552, 0.1927, 0.2641], ["H", 0.8197, 0.3214, 0.3189], ["H", 0.3705, 0.3224, 0.2198], ["H", 0.2528, 0.5382, 0.9066], ["H", 0.936, 0.9005, 0.9066], ["H", 0.7718, 0.6365, 0.8523], ["H", 0.9315, 0.2078, 0.8837]]}, "structure_after_r2scan": {"lattice_angstrom": [[10.97, 0.0, 0.0], [-5.485, 9.5, 0.0], [0.0, 0.0, 23.94]], "sites_fractional": [["W", 0.1664, 0.6999, 0.0583], ["S", 0.8385, 0.3701, 0.9935], ["S", 0.8329, 0.3663, 0.1232], ["W", 0.334, 0.033, 0.0578], ["S", 0.0004, 0.7002, 0.9922], ["S", 0.9995, 0.6999, 0.1239], ["W", 0.1669, 0.1992, 0.0586], ["S", 0.8316, 0.8655, 0.9931], ["S", 0.8323, 0.8658, 0.1239], ["W", 0.333, 0.533, 0.0585], ["S", 0.0008, 0.1989, 0.9929], ["S", 0.9996, 0.1989, 0.124], ["W", 0.4996, 0.8665, 0.0568], ["S", 0.1662, 0.5331, 0.9932], ["S", 0.1667, 0.5335, 0.1244], ["W", 0.5007, 0.3665, 0.0587], ["S", 0.1668, 0.0332, 0.9926], ["S", 0.1669, 0.0323, 0.1236], ["W", 0.6656, 0.6986, 0.0585], ["S", 0.3338, 0.3659, 0.9939], ["S", 0.3336, 0.3669, 0.124], ["W", 0.8326, 0.0327, 0.0581], ["S", 0.4991, 0.6977, 0.9921], ["S", 0.4996, 0.7014, 0.1229], ["W", 0.6659, 0.1987, 0.0571], ["S", 0.3319, 0.8658, 0.9919], ["S", 0.3342, 0.8665, 0.1233], ["W", 0.8337, 0.5346, 0.0579], ["S", 0.4992, 0.2006, 0.9928], ["S", 0.501, 0.1988, 0.1237], ["W", 0.9994, 0.8662, 0.0581], ["S", 0.6654, 0.5326, 0.9926], ["S", 0.6677, 0.5336, 0.1241], ["W", 0.0016, 0.3666, 0.0587], ["S", 0.667, 0.033, 0.9915], ["S", 0.6651, 0.0327, 0.123], ["Sc", 0.2646, 0.7157, 0.6308], ["O", 0.5244, 0.7308, 0.8393], ["O", 0.3354, 0.1323, 0.8015], ["O", 0.3899, 0.463, 0.7889], ["O", 0.288, 0.4841, 0.8864], ["Sc", 0.2798, 0.2389, 0.331], ["O", 0.7142, 0.6499, 0.838], ["O", 0.0905, 0.0027, 0.4541], ["O", 0.5969, 0.3463, 0.7852], ["O", 0.1582, 0.0983, 0.563], ["Sc", 0.581, 0.4342, 0.6156], ["Sc", 0.1369, 0.8932, 0.3989], ["O", 0.6706, 0.1539, 0.6514], ["Sc", 0.0081, 0.1216, 0.7218], ["Sn", 0.5067, 0.2198, 0.8544], ["Sc", 0.1439, 0.9017, 0.5591], ["O", 0.087, 0.6597, 0.6785], ["O", 0.9181, 0.3926, 0.5732], ["Sc", 0.9066, 0.9984, 0.4623], ["Sc", 0.2875, 0.6574, 0.3526], ["Sc", 0.4125, 0.6562, 0.7552], ["O", 0.3597, 0.3765, 0.6157], ["Sc", 0.6351, 0.9799, 0.6948], ["O", 0.1199, 0.5785, 0.474], ["O", 0.203, 0.2871, 0.4034], ["Sc", 0.6072, 0.8257, 0.3978], ["O", 0.4254, 0.9001, 0.6718], ["O", 0.5838, 0.4928, 0.6996], ["Sc", 0.7092, 0.2929, 0.5562], ["O", 0.9678, 0.7129, 0.408], ["O", 0.3954, 0.2063, 0.4679], ["Sc", 0.7573, 0.6418, 0.3955], ["O", 0.0119, 0.2456, 0.6484], ["O", 0.7212, 0.2871, 0.8694], ["O", 0.2703, 0.0573, 0.3444], ["O", 0.4234, 0.7445, 0.5536], ["O", 0.7614, 0.7956, 0.4459], ["O", 0.3421, 0.9494, 0.5401], ["Sc", 0.0243, 0.2847, 0.3672], ["Sc", 0.7615, 0.1822, 0.7973], ["O", 0.7251, 0.0058, 0.8399], ["O", 0.2254, 0.2562, 0.7068], ["Sc", 0.1078, 0.651, 0.764], ["O", 0.0287, 0.0119, 0.6585], ["O", 0.7654, 0.4593, 0.3867], ["Sc", 0.177, 0.381, 0.815], ["Sc", 0.2199, 0.417, 0.6662], ["Sc", 0.5103, 0.5326, 0.2943], ["O", 0.5974, 0.6269, 0.5836], ["O", 0.5086, 0.2453, 0.5834], ["Sc", 0.4757, 0.0739, 0.4813], ["Sc", 0.5749, 0.3395, 0.4225], ["Sc", 0.6623, 0.7219, 0.663], ["O", 0.858, 0.3724, 0.7524], ["O", 0.9101, 0.6477, 0.7673], ["O", 0.6997, 0.9093, 0.6309], ["O", 0.5875, 0.6367, 0.223], ["O", 0.4984, 0.8647, 0.3384], ["Sc", 0.22, 0.2045, 0.4858], ["O", 0.8276, 0.2489, 0.3373], ["Sc", 0.4616, 0.0596, 0.6159], ["Sc", 0.7548, 0.8491, 0.8118], ["O", 0.8276, 0.1242, 0.7301], ["Sc", 0.8596, 0.2968, 0.6713], ["O", 0.56, 0.0515, 0.7717], ["Sc", 0.1071, 0.001, 0.8134], ["Sc", 0.96, 0.0733, 0.5908], ["O", 0.0992, 0.179, 0.8026], ["O", 0.1431, 0.7084, 0.5675], ["Sn", 0.3996, 0.972, 0.3513], ["O", 0.9388, 0.3308, 0.444], ["Sc", 0.93, 0.5974, 0.5982], ["O", 0.0129, 0.194, 0.5176], ["O", 0.4716, 0.3859, 0.3622], ["O", 0.9655, 0.288, 0.857], ["Sc", 0.7469, 0.6815, 0.522], ["Sn", 0.0654, 0.3998, 0.518], ["O", 0.4633, 0.0347, 0.8842], ["Sc", 0.3929, 0.4841, 0.4178], ["Sc", 0.011, 0.831, 0.698], ["O", 0.3128, 0.8992, 0.4342], ["O", 0.3941, 0.3279, 0.258], ["O", 0.1556, 0.8757, 0.7626], ["O", 0.9378, 0.9258, 0.7586], ["O", 0.4052, 0.6775, 0.426], ["Sc", 0.2906, 0.7529, 0.4971], ["Sc", 0.9671, 0.522, 0.4102], ["O", 0.835, 0.7026, 0.6576], ["O", 0.6038, 0.0738, 0.554], ["O", 0.3464, 0.5221, 0.3303], ["O", 0.0815, 0.574, 0.8485], ["O", 0.6283, 0.8005, 0.7368], ["O", 0.7379, 0.4983, 0.5539], ["O", 0.2838, 0.4255, 0.4974], ["Sn", 0.913, 0.4341, 0.8822], ["Sc", 0.387, 0.5404, 0.5653], ["Sc", 0.2533, 0.1539, 0.6394], ["Sc", 0.3593, 0.9843, 0.7387], ["O", 0.0899, 0.2096, 0.3002], ["Sc", 0.744, 0.1676, 0.4162], ["Sc", 0.4168, 0.3111, 0.7442], ["O", 0.9476, 0.9108, 0.8697], ["O", 0.4129, 0.1625, 0.6895], ["O", 0.4794, 0.3603, 0.8928], ["O", 0.5482, 0.1399, 0.3886], ["Sc", 0.5063, 0.9086, 0.8375], ["O", 0.595, 0.5282, 0.4554], ["O", 0.6713, 0.2602, 0.4759], ["O", 0.645, 0.6906, 0.346], ["O", 0.2171, 0.9442, 0.6384], ["O", 0.6165, 0.9663, 0.4592], ["O", 0.9413, 0.7584, 0.5494], ["O", 0.0895, 0.4963, 0.3573], ["O", 0.817, 0.9243, 0.5386], ["O", 0.2195, 0.7964, 0.3334], ["Sn", 0.7531, 0.4799, 0.7328], ["O", 0.336, 0.7836, 0.7798], ["O", 0.1933, 0.4983, 0.5918], ["Sc", 0.6257, 0.91, 0.547], ["O", 0.8625, 0.0762, 0.3969], ["O", 0.7758, 0.4314, 0.6534], ["Sc", 0.4994, 0.5372, 0.8597], ["O", 0.1793, 0.4952, 0.7485], ["O", 0.39, 0.623, 0.6697], ["H", 0.6432, 0.7371, 0.2278], ["H", 0.034, 0.1706, 0.2673], ["H", 0.8084, 0.3209, 0.3245], ["H", 0.35, 0.3201, 0.2225], ["H", 0.2678, 0.5591, 0.8934], ["H", 0.9202, 0.8287, 0.8925], ["H", 0.7918, 0.642, 0.8213], ["H", 0.9315, 0.1963, 0.8745]]}, "definitions": "The barrier for holes is the channel's valence edge less the insulator's, and that for electrons is the insulator's conduction edge less the channel's. By our own rule, the glass's valence edge passes over one filled level for every 20 anions, which in oxides usually puts it 0.2 to 0.7 eV under the highest, and with nitrogen can put it further. Its conduction edge passes over up to as many empty levels that are spread over fewer than ten atoms.", "run_times": ["r²SCAN and HSE06 on the channel in our DFT code, 2 runs (3 to 12 atoms): 22 to 28 s each on 16 vCPUs (AMD EPYC, Intel Xeon).", "melt, quench and vibrations of the glass with PET-MAD, 6 runs (107 atoms): 2,195 to 3,935 s each on 4 vCPUs (AMD EPYC).", "r²SCAN relaxation of the glass in our DFT code, 6 runs (107 atoms): 68 to 383 s each on 16 vCPUs (AMD EPYC).", "levels of the glass in our DFT code, once with HSE06 and twice with dielectric-dependent PBE0, 6 runs (107 atoms): 268 to 546 s each on 16 vCPUs (AMD EPYC, Intel Xeon).", "melt and quench of the film with PET-MAD, 16 runs (132 atoms): 838 to 2,862 s each on 4 vCPUs (AMD EPYC, Intel Xeon).", "relaxation of the sheet on the film with PET-MAD and D3, 16 runs (168 atoms): 431 to 943 s each on 4 vCPUs (AMD EPYC).", "r²SCAN+rVV10 relaxation of the stack in our DFT code, 16 runs (168 atoms): 78 to 245 s each on 16 vCPUs (AMD EPYC, Intel Xeon)."]}